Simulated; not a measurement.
{"formula": "LiSr2SiO4F", "space_group": "P2_1/m", "property": "Seebeck coefficient against doping and temperature", "of": {"carriers": "holes"}, "method": {"name": "Boltzmann equation at a constant relaxation time, on HSE06's bands with spin–orbit coupling, as our own script fitted them to its levels and r²SCAN's", "program": "The DFT code and BoltzTraP2 26.3.1", "known_error": "In our only tests with gaps over 1 eV in r²SCAN, on three oxides and TiCoSb, whose gaps reach 2.2 eV, it fell short of all 14 measured coefficients, typically by a third."}, "notes": ["BoltzTraP2 interpolated the bands from 227 k-points that symmetry leaves distinct, and misses further points near the edges by about 1 meV.", "Each mass is that of one parabolic band with as many holes and the same conductivity or Seebeck coefficient.", "While one sign of carrier conducts, the coefficient depends on how the relaxation time changes with energy, and not on its length. The second set of values has scattering in proportion to the density of states, which in doped crystals missed measurements by more, nearly always falling short, and sometimes had the wrong sign.", "Doping only moves the Fermi level in the static crystal's bands, which is crude at 10²¹ per cm³. Phonon drag and polarons are left out, and whether the crystal can be so doped or so heated isn't calculated.", "The remaining notes are on the crystal's structure and ground state.", "The gap in r²SCAN is typically 20 to 30% too narrow, by our tests."], "caution": "Some of these results are doubtful; see the notes after them.", "values": {"net_doping_per_cm3": [1e+18, 1e+19, 1e+20, 1e+21], "seebeck_coefficient_microvolt_per_K": {"300 K": [668, 470, 273, 98], "600 K": [754, 556, 359, 173], "900 K": [807, 609, 411, 219]}, "seebeck_coefficient_with_scattering_by_density_of_states_microvolt_per_K": {"300 K": [634, 436, 241, 63], "600 K": [704, 506, 308, 116], "900 K": [750, 551, 353, 160]}, "seebeck_coefficient_by_axis_microvolt_per_K": {"best conducting": {"300 K": [675, 477, 280, 105], "600 K": [758, 560, 363, 175], "900 K": [805, 606, 408, 215]}, "second": {"300 K": [649, 451, 254, 72], "600 K": [730, 532, 335, 153], "900 K": [794, 596, 399, 213]}, "third": {"300 K": [668, 471, 279, 131], "600 K": [842, 644, 448, 275], "900 K": [912, 714, 516, 319]}}, "conductivity_over_relaxation_time_1e18_per_ohm_m_s": {"300 K": [0.012, 0.12, 1.2, 11], "600 K": [0.01, 0.1, 0.99, 9.1], "900 K": [0.0081, 0.081, 0.81, 7.5]}, "conductivity_over_relaxation_time_by_axis_1e18_per_ohm_m_s": {"best conducting": {"300 K": [0.025, 0.25, 2.5, 24], "600 K": [0.022, 0.22, 2.2, 21], "900 K": [0.018, 0.18, 1.8, 17]}, "second": {"300 K": [0.01, 0.1, 0.97, 7.1], "600 K": [0.0069, 0.069, 0.68, 5.6], "900 K": [0.0051, 0.051, 0.51, 4.5]}, "third": {"300 K": [0.00067, 0.0066, 0.065, 0.64], "600 K": [0.00076, 0.0076, 0.076, 0.83], "900 K": [0.001, 0.01, 0.1, 1.1]}}, "fermi_level_below_the_valence_band_top_eV": {"300 K": [-0.14, -0.08, -0.02, 0.07], "600 K": [-0.34, -0.22, -0.1, 0.04], "900 K": [-0.56, -0.38, -0.2, -0.01]}, "conductivity_mass_in_electron_masses": {"300 K": [2.3, 2.3, 2.4, 2.7], "600 K": [2.8, 2.8, 2.8, 3.1], "900 K": [3.5, 3.5, 3.5, 3.7]}, "seebeck_mass_in_electron_masses": {"300 K": [3.9, 3.9, 3.8, 3.5], "600 K": [3.8, 3.8, 3.8, 3.8], "900 K": [3.8, 3.8, 3.8, 3.8]}, "highest_power_factor_over_relaxation_time_1e10_W_per_m_K2_s": {"300 K": 12, "600 K": 27, "900 K": 36}, "doping_at_that_power_factor_per_cm3": {"300 K": 4e+20, "600 K": 1e+21, "900 K": 1e+21}, "seebeck_coefficient_at_that_power_factor_microvolt_per_K": {"300 K": 161, "600 K": 173, "900 K": 219}, "gap_of_these_bands_eV": 6.73}, "structure": {"cell": {"a": 6.547, "b": 5.402, "c": 6.936, "beta": 112.52}, "sites": [["Li", "2e", 0.148, 0.25, 0.8813], ["Sr", "2e", 0.1601, 0.25, 0.3732], ["Sr", "2e", 0.6355, 0.25, 0.8996], ["Si", "2e", 0.6546, 0.25, 0.3347], ["O", "2e", 0.4032, 0.25, 0.1563], ["O", "2e", 0.6601, 0.25, 0.5693], ["O", "4f", 0.2233, 0.5069, 0.7115], ["F", "2a", 0, 0, 0]], "relaxed_in": "r²SCAN", "starting_structure": "a calculated one from the Materials Project"}, "ground_state": {"method": "r²SCAN", "program": "dft", "energy_above_hull_meV_per_atom": 5, "magnetic_order": "none"}, "notes_on_the_results": {"notes": ["The bands are r²SCAN's, corrected by a fit to HSE06's own levels at 40 k-points. Near the edges the fit misses a point that is left out of it by about 1 meV, on average.", "The bands have a gap of 6.73 eV, against a gap of 5.79 eV in r²SCAN with spin–orbit coupling.", "Within 0.3 eV of their top, the valence bands have maxima at the zone-boundary point k = (0.5, 0, 0) (one valley), at the zone-boundary point k = (0, 0, 0.5) (one valley, 0.15 eV lower), at the zone-boundary point k = (0.5, 0, 0) (one valley, 0.22 eV lower) and at a point near k = (0.28, 0.5, 0.08) (2 valleys, 0.26 eV lower). Here k is in the reciprocal axes of the conventional cell. Valleys with a barrier of under 15 meV between them count as one.", "The values without an axis are for grains of all orientations side by side. In so low a symmetry the axes are the conductivity's principal ones, which are found anew at each doping and temperature. It can conduct under 5% as well along the third as it does at best, so the coefficient there is of little use.", "The highest power factor is sought among the dopings of 10¹⁷ to 10²¹ per cm³ that give the coefficient the carriers' own sign, and leave the Fermi level within 0.5 eV of the gap. At 600 and 900 K it is still rising at one of those limits."]}, "run_times": {"this_property": ["r²SCAN+SOC single point with band energies, 5 runs (18 atoms, 48 k-points): from 17 s (bands at 42 k-points) to 36 s (bands at 56 k-points) on 16 vCPUs, summing to 2.1 min.", "Gaussian-process model of a hybrid's correction to the bands, 3 runs: 2 to 5 s each on 4 vCPUs (AMD EPYC), summing to 9 s.", "HSE06+SOC single point with band energies, 2 runs (18 atoms, 3×3×3 k-mesh, light settings): 2.1 min (bands at 12 k-points) and 2.9 min (bands at 18 k-points) on 16 vCPUs (Intel Xeon).", "BoltzTraP2, band interpolation and Boltzmann transport (18 atoms, 12 bands, 227 irreducible k-points): 5 s on 4 vCPUs (AMD EPYC).", "BoltzTraP2, band interpolation and search for valleys (18 atoms, 12 bands, 227 irreducible k-points): 3 s on 4 vCPUs (AMD EPYC).", "Together these used 1.9 vCPU-hours."]}}